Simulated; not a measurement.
{"formula": "C14H18O3", "space_group": "P2_1", "property": "spin–orbit splittings at the band edges", "method": {"name": "r²SCAN with spin–orbit coupling", "program": "dft", "known_error": "In our tests on 11 semiconductors with no atom heavier than tellurium, r²SCAN's split-off energies were typically 5% under the measured ones (in Carrier and Wei, arXiv:cond-mat/0403409), while its gaps are usually too narrow, and its spin splittings have had only one test against measurement (Sakano et al., arXiv:1205.3005)."}, "notes": ["The bands, and so the gap, were made self-consistent with spin–orbit coupling, with no atom moved.", "Coordinates of k are in the reciprocal axes of the conventional cell.", "The remaining notes are on the crystal's structure and ground state.", "In a crystal of molecules, the gap in r²SCAN+rVV10 was typically 35 to 45% narrower than by G₀W₀ in our tests."], "values": {"r²SCAN_gap_without_the_coupling_eV": 3.41, "r²SCAN_gap_with_the_coupling_eV": 3.41, "valence_top_at": "zone-boundary point k = (0.5, 0, 0)", "conduction_bottom_at": "zone-boundary point k = (0.5, 0, 0)", "valence_spin_splitting_meV": 0, "valence_spin_splitting_coefficient_α_eV_Å": "under 0.05", "conduction_spin_splitting_meV": 0, "conduction_spin_splitting_coefficient_α_eV_Å": "under 0.05"}, "structure": {"cell": {"a": 8.854, "b": 6.699, "c": 10.014, "beta": 103.36}, "sites": [["C", "2a", 0.0211, 0, 0.2804], ["C", "2a", 0.0216, 0.0053, 0.4206], ["C", "2a", 0.1172, 0.5114, 0.5348], ["C", "2a", 0.1219, 0.4982, 0.8131], ["C", "2a", 0.1687, 0.0051, 0.6521], ["C", "2a", 0.1685, 0.9897, 0.231], ["C", "2a", 0.1716, 0.1413, 0.1148], ["C", "2a", 0.1999, 0.7809, 0.183], ["C", "2a", 0.258, 0.509, 0.6324], ["C", "2a", 0.2606, 0.5027, 0.7719], ["C", "2a", 0.3208, 0.1261, 0.0649], ["C", "2a", 0.3438, 0.7618, 0.1278], ["C", "2a", 0.3404, 0.9159, 0.0135], ["C", "2a", 0.4049, 0.5424, 0.4619], ["H", "2a", 0.0736, 0.113, 0.028], ["H", "2a", 0.1149, 0.1394, 0.6818], ["H", "2a", 0.1143, 0.5193, 0.4264], ["H", "2a", 0.1115, 0.8728, 0.6811], ["H", "2a", 0.1248, 0.4922, 0.9219], ["H", "2a", 0.1558, 0.2911, 0.1526], ["H", "2a", 0.268, 0.0245, 0.3157], ["H", "2a", 0.2429, 0.8819, 0.9272], ["H", "2a", 0.2915, 0.0018, 0.703], ["H", "2a", 0.3173, 0.2326, -0.0185], ["H", "2a", 0.3516, 0.6087, 0.0923], ["H", "2a", 0.3459, 0.4222, 0.3958], ["H", "2a", 0.3509, 0.6852, 0.4257], ["H", "2a", 0.3709, 0.5034, 0.846], ["H", "2a", 0.4199, 0.1655, 0.1486], ["H", "2a", 0.4447, 0.7918, 0.2123], ["H", "2a", 0.4456, 0.9022, 0.9747], ["H", "2a", 0.4725, 1.0453, 0.5399], ["O", "2a", 0.1143, 0.6398, 0.1863], ["O", "2a", 0.1634, 0.0038, 0.5086], ["O", "2a", 0.4001, 0.5117, 0.6012]], "relaxed_in": "r²SCAN+rVV10", "starting_structure": "a measured one from the Crystallography Open Database"}, "ground_state": {"method": "r²SCAN+rVV10", "program": "dft", "energy_above_hull_meV_per_atom": 168, "magnetic_order": "none"}, "notes_on_the_results": {"notes": ["Without the coupling, neither edge is a threefold level that lies clear of the other bands, so no split-off energy is given.", "Spins at the valence edge: the band's two branches lie within 1 meV of each other. Near the zone-boundary point k = (0.5, 0, 0) they have no splitting that is linear in k, or one with a coefficient under 0.05 eV Å.", "Spins at the conduction edge: the band's two branches lie within 1 meV of each other. Near the zone-boundary point k = (0.5, 0, 0) they have no splitting that is linear in k, or one with a coefficient under 0.05 eV Å."]}, "run_times": {"this_property": ["r²SCAN single point, 2 runs (70 atoms): 14 s (72 k-points) and 22 s (18 k-points) on 16 vCPUs.", "r²SCAN single point with band energies, 3 runs (70 atoms, 18 k-points): from 23 s (bands at 18 k-points) to 37 s (bands at 68 k-points) on 16 vCPUs (Intel Xeon), summing to 90 s.", "r²SCAN+SOC single point with band energies (70 atoms, 18 k-points, with a search for the band edges over many further k-points): 3.9 min on 16 vCPUs (Intel Xeon).", "Together these used 96 vCPU-minutes."]}}